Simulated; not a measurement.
{"material": "amorphous Ta₀.₆Ti₀.₄O₂.₃ on 4H-SiC", "family": "amorphous insulators on GaN and silicon carbide", "design": {"channel": "4H-SiC", "host": "Ta", "guest": "Ti", "share": 0.4, "nitrogen": 0}, "what": "one cell of amorphous Ta₀.₆Ti₀.₄O₂.₃", "formula": "Ta18Ti12O69", "method": "Quenched from the melt with the learned potential PET-MAD, which also gave the vibrations, and relaxed with its cell in r²SCAN (our DFT code). The gap with vibrations is from one snapshot, so its difference from the gap at rest is noisy. A gap is at Γ. It passes over one filled level for every 20 anions, and up to as many empty ones that are spread over fewer than ten atoms. The optical permittivity is from r²SCAN in VASP.", "check_against_measurements": {"summary": "Barriers for holes were compared with 18 photoemission values from three groups, mostly of simple oxides on GaN. A change of insulator within one group's values was 0.63 eV off, against 1.03 eV for predicting no change, but among the metal oxides alone it was hardly better than predicting no change. Barriers for electrons failed the same check (1.6 eV off, no better than no change), and oxynitrides, the interface's own dipole and the other properties are unchecked.", "properties": {"barrier for holes": {"bar": "missed, with an error in a change of 0.63 eV, where 0.5 was allowed and predicting no change gives 1.03", "least_change_taken_as_resolved": "0.65 eV"}}, "failed": {"barrier for electrons": "an error in a change of 1.63 eV, against a bar of 0.50 and 1.60 for predicting no change"}}, "caveats": ["The hybrid's gaps of these glasses can miss those of real films by about 2 eV either way. Silica's is 9.9 eV against a measured 8.9 (Afanas'ev and Stesmans, 2000), and MgO's barriers on GaN are 2.3 eV for holes and 0.1 for electrons, against a measured 1.2 and 2.8 (Supardan and colleagues, 2019)."], "caution": "Some of these results are doubtful; see the notes after them.", "quench_ps": 14.1, "partly_crystallised": false, "density_g_cm3": 5.153, "optical_permittivity_zz": 3.671, "gap_ev": {"r2scan": 3.791, "hse06": 4.83, "dielectric_dependent_pbe0": 5.814, "dielectric_dependent_pbe0_with_vibrations": 5.718}, "cations": {"Ta": {"anions_around": 5.389, "median_bond_angstrom": 1.925}, "Ti": {"anions_around": 4.75, "median_bond_angstrom": 1.856}}, "largest_force_left_ev_angstrom": 0.068, "structure_from_learned_potential": {"lattice_angstrom": [[11.598, 0.0, 0.0], [0.0, 11.598, 0.0], [0.0, 0.0, 11.598]], "sites_fractional": [["O", 0.213, 0.0612, 0.2733], ["Ta", 0.9248, 0.2142, 0.4268], ["Ta", 0.2765, 0.7388, 0.4567], ["Ta", 0.7842, 0.2491, 0.7069], ["O", 0.8525, 0.5341, 0.1168], ["O", 0.4502, 0.7477, 0.7911], ["O", 0.9793, 0.8467, 0.9214], ["Ta", 0.961, 0.9225, 0.5224], ["Ta", 0.1272, 0.2633, 0.1014], ["O", 0.6145, 0.4587, 0.97], ["O", 0.7948, 0.8737, 0.7962], ["O", 0.214, 0.224, 0.9794], ["Ta", 0.3997, 0.6067, 0.7304], ["Ti", 0.7541, 0.6198, 0.2041], ["O", 0.6179, 0.7992, 0.6408], ["O", 0.7378, 0.0024, 0.2126], ["O", 0.7916, 0.7663, 0.164], ["O", 0.3179, 0.0636, 0.8822], ["Ti", 0.1826, 0.1417, 0.8335], ["O", 0.8355, 0.2665, 0.5446], ["Ti", 0.2273, 0.1979, 0.3739], ["Ta", 0.0878, 0.4824, 0.4169], ["O", 0.8489, 0.1935, 0.2879], ["O", 0.5727, 0.1767, 0.3981], ["O", 0.1922, 0.0602, 0.6947], ["O", 0.0126, 0.154, 0.1228], ["O", 0.9155, 0.8117, 0.3903], ["O", 0.8358, 0.8164, 0.5761], ["O", 0.0097, 0.9295, 0.6825], ["Ta", 0.1192, 0.9347, 0.2597], ["O", 0.7778, 0.2211, 0.0624], ["O", 0.5223, 0.2068, 0.9687], ["Ti", 0.0109, 0.54, 0.1165], ["O", 0.6787, 0.4127, 0.4142], ["O", 0.0503, 0.0721, 0.8736], ["O", 0.1761, 0.2894, 0.7682], ["O", 0.4293, 0.7729, 0.4173], ["Ta", 0.3701, 0.444, 0.4671], ["O", 0.3481, 0.1775, 0.4701], ["O", 0.2206, 0.3718, 0.423], ["O", 0.6893, 0.6211, 0.5097], ["O", 0.2534, 0.5813, 0.42], ["Ti", 0.7536, 0.7517, 0.7143], ["O", 0.9511, 0.9622, 0.2254], ["O", 0.6005, 0.6225, 0.2651], ["O", 0.2201, 0.2774, 0.229], ["Ta", 0.1857, 0.9, 0.6944], ["O", 0.2899, 0.5371, 0.8243], ["O", 0.6858, 0.8105, 0.3726], ["Ta", 0.8531, 0.0976, 0.1435], ["O", 0.2027, 0.8054, 0.3248], ["O", 0.8817, 0.0538, 0.4886], ["Ti", 0.6774, 0.5011, 0.8273], ["O", 0.0772, 0.6551, 0.0359], ["O", 0.5384, 0.9885, 0.8181], ["O", 0.9766, 0.3722, 0.3902], ["O", 0.3202, 0.4537, 0.6265], ["O", 0.7284, 0.4346, 0.6683], ["O", 0.0778, 0.9615, 0.4214], ["Ta", 0.1806, 0.4412, 0.7266], ["O", 0.8285, 0.6027, 0.3353], ["O", 0.5002, 0.352, 0.5296], ["O", 0.0593, 0.4026, 0.0586], ["O", 0.6133, 0.3218, 0.1737], ["O", 0.5189, 0.0063, 0.578], ["Ti", 0.4539, 0.12, 0.8495], ["Ti", 0.802, 0.8723, 0.2754], ["Ti", 0.6228, 0.475, 0.5565], ["O", 0.6425, 0.202, 0.6323], ["O", 0.0915, 0.4526, 0.5917], ["Ta", 0.5774, 0.3206, 0.3304], ["O", 0.8462, 0.0203, 0.9947], ["O", 0.6832, 0.6563, 0.8184], ["Ta", 0.6453, 0.3011, 0.0069], ["O", 0.4287, 0.3824, 0.3204], ["Ta", 0.4999, 0.1638, 0.5594], ["O", 0.192, 0.8241, 0.836], ["Ta", 0.4984, 0.8872, 0.6997], ["O", 0.705, 0.301, 0.8476], ["O", 0.9228, 0.3358, 0.7354], ["Ta", 0.9082, 0.9829, 0.8526], ["O", 0.4853, 0.5627, 0.4758], ["O", 0.3434, 0.8946, 0.6485], ["O", 0.1545, 0.8097, 0.5567], ["O", 0.1454, 0.8841, 0.1025], ["O", 0.5374, 0.5189, 0.7103], ["O", 0.0863, 0.1818, 0.4396], ["Ti", 0.5769, 0.6977, 0.3983], ["O", 0.3233, 0.677, 0.611], ["O", 0.8639, 0.6249, 0.654], ["O", 0.0062, 0.6155, 0.4757], ["Ti", 0.1095, 0.7968, 0.9766], ["Ti", 0.9202, 0.4928, 0.7422], ["Ta", 0.8557, 0.6745, 0.4829], ["O", 0.8378, 0.1066, 0.7585], ["O", 0.4292, 0.1874, 0.712], ["O", 0.8311, 0.5043, 0.865], ["O", 0.0618, 0.523, 0.8041], ["O", 0.0749, 0.537, 0.26]]}, "structure_after_r2scan": {"lattice_angstrom": [[12.009, -0.305, -0.335], [-0.305, 11.748, 0.307], [-0.335, 0.307, 11.296]], "sites_fractional": [["O", 0.193, 0.074, 0.2886], ["Ta", 0.926, 0.2216, 0.4381], ["Ta", 0.297, 0.7465, 0.4526], ["Ta", 0.7689, 0.2415, 0.6914], ["O", 0.8345, 0.5309, 0.1142], ["O", 0.4904, 0.7329, 0.8158], ["O", 0.9615, 0.8595, 0.9332], ["Ta", 0.9454, 0.9195, 0.5269], ["Ta", 0.115, 0.2727, 0.0894], ["O", 0.6386, 0.4501, 0.9494], ["O", 0.79, 0.8945, 0.7915], ["O", 0.1978, 0.2487, 0.9651], ["Ta", 0.429, 0.6097, 0.7304], ["Ti", 0.749, 0.6173, 0.1997], ["O", 0.6132, 0.8237, 0.6348], ["O", 0.7429, 0.0066, 0.202], ["O", 0.7907, 0.764, 0.1591], ["O", 0.3153, 0.079, 0.9036], ["Ti", 0.1932, 0.1471, 0.8271], ["O", 0.8077, 0.258, 0.5243], ["Ti", 0.208, 0.2113, 0.3828], ["Ta", 0.0926, 0.4989, 0.4247], ["O", 0.8812, 0.199, 0.2843], ["O", 0.5398, 0.1832, 0.3949], ["O", 0.1978, 0.054, 0.6971], ["O", 0.0179, 0.1485, 0.1113], ["O", 0.8879, 0.8132, 0.3992], ["O", 0.8542, 0.7794, 0.6014], ["O", 0.0124, 0.9217, 0.684], ["Ta", 0.1095, 0.9425, 0.2719], ["O", 0.7797, 0.229, 0.0761], ["O", 0.5297, 0.1972, 0.9636], ["Ti", 0.9869, 0.5305, 0.1135], ["O", 0.6548, 0.4146, 0.4055], ["O", 0.0539, 0.0818, 0.8613], ["O", 0.2141, 0.2874, 0.7388], ["O", 0.4346, 0.7671, 0.3803], ["Ta", 0.3716, 0.4427, 0.466], ["O", 0.3325, 0.1871, 0.4743], ["O", 0.2174, 0.3825, 0.4323], ["O", 0.6881, 0.6249, 0.505], ["O", 0.2521, 0.5951, 0.4249], ["Ti", 0.7415, 0.7787, 0.71], ["O", 0.9464, 0.9655, 0.2331], ["O", 0.6022, 0.6208, 0.2509], ["O", 0.1981, 0.2892, 0.2305], ["Ta", 0.183, 0.8946, 0.7067], ["O", 0.3199, 0.54, 0.829], ["O", 0.6713, 0.8194, 0.3522], ["Ta", 0.8606, 0.1024, 0.1425], ["O", 0.2101, 0.8269, 0.3358], ["O", 0.8822, 0.0552, 0.4918], ["Ti", 0.7083, 0.4967, 0.8115], ["O", 0.0482, 0.6543, 0.0377], ["O", 0.539, 0.982, 0.8258], ["O", 0.9827, 0.3804, 0.4271], ["O", 0.3329, 0.4896, 0.623], ["O", 0.7116, 0.4145, 0.6599], ["O", 0.0696, 0.94, 0.4416], ["Ta", 0.2092, 0.4435, 0.7368], ["O", 0.8219, 0.59, 0.3384], ["O", 0.4848, 0.3527, 0.5401], ["O", 0.0266, 0.3976, 0.0561], ["O", 0.601, 0.3195, 0.1625], ["O", 0.4691, 0.9953, 0.577], ["Ti", 0.4532, 0.1059, 0.8551], ["Ti", 0.7934, 0.8711, 0.2673], ["Ti", 0.6169, 0.4795, 0.5458], ["O", 0.6275, 0.1803, 0.6283], ["O", 0.108, 0.4809, 0.6072], ["Ta", 0.5545, 0.3245, 0.3155], ["O", 0.8501, 0.0442, 0.9848], ["O", 0.7218, 0.6506, 0.8028], ["Ta", 0.6532, 0.2941, 0.9986], ["O", 0.4167, 0.3922, 0.3106], ["Ta", 0.4798, 0.1532, 0.5584], ["O", 0.1612, 0.8151, 0.8536], ["Ta", 0.4889, 0.8771, 0.7149], ["O", 0.7149, 0.2772, 0.8456], ["O", 0.9211, 0.3213, 0.7152], ["Ta", 0.9122, 0.9988, 0.8506], ["O", 0.4852, 0.5624, 0.461], ["O", 0.339, 0.8936, 0.7444], ["O", 0.2024, 0.8057, 0.5751], ["O", 0.1281, 0.8885, 0.1177], ["O", 0.5537, 0.5275, 0.7051], ["O", 0.0811, 0.1835, 0.4595], ["Ti", 0.5749, 0.6983, 0.3796], ["O", 0.3946, 0.7221, 0.6073], ["O", 0.8888, 0.5552, 0.6182], ["O", 0.0184, 0.6346, 0.455], ["Ti", 0.0848, 0.8012, 0.9912], ["Ti", 0.957, 0.4641, 0.7417], ["Ta", 0.8649, 0.6534, 0.4869], ["O", 0.8391, 0.1073, 0.7375], ["O", 0.4281, 0.1797, 0.7153], ["O", 0.8558, 0.4844, 0.8511], ["O", 0.0926, 0.4741, 0.8314], ["O", 0.0632, 0.5262, 0.2581]]}, "notes_on_the_results": {"known_limit": "Against 12 measured cases on GaN and SiC, ten of this method's conduction edges were within about 0.8 eV, as often high as low. MgO's was about 3 eV too low, and that of an oxide of Al and Ti 1.5 eV too high. So a change in the barrier for electrons between insulators was no better than predicting none. "}, "run_times": ["r²SCAN and HSE06 on the channel's crystal in our DFT code (8 atoms): 8 s on 16 vCPUs (Intel Xeon).", "melt, quench and vibrations of the glass with PET-MAD, 6 runs (99 atoms): 1,526 to 2,087 s each on 4 vCPUs (AMD EPYC).", "r²SCAN relaxation of the glass in our DFT code, 6 runs (99 atoms): 142 to 1,364 s each on 16 vCPUs (AMD EPYC, Intel Xeon).", "levels of the glass in our DFT code, once with HSE06 and twice with dielectric-dependent PBE0, 6 runs (99 atoms): 264 to 452 s each on 16 vCPUs (AMD EPYC, Intel Xeon).", "melt and quench of the insulator on the channel with PET-MAD, 10 runs (279 atoms): 849 to 2,182 s each on 16 vCPUs (AMD EPYC, Intel Xeon).", "r²SCAN relaxation of the stack in our DFT code, 10 runs (375 atoms): 175 to 497 s each on 16 vCPUs (AMD EPYC, Intel Xeon)."]}